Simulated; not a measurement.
{"formula": "Sc4CoNi2", "space_group": "R-3m", "property": "electric field gradients and quadrupole couplings", "method": {"name": "r²SCAN", "program": "our DFT code", "known_error": "In our tests on 74 crystals, none a known magnet or with a U, 83 quadrupole couplings lay typically 10% from the measured ones, but small ones can be far off, and in four salts with nearly degenerate d orbitals Fe's Mössbauer splittings were mostly 1.6 to 3 times too large."}, "notes": ["The gradients are for atoms at rest. Vzz is the tensor's principal value of largest size. A coupling is the size of eQVzz/h, for the isotope's tabulated quadrupole moment Q (Stone, IAEA, INDC(NDS)-0833, 2021). A site's number counts its element's sites in the structure's order.", "The gradient at Ni is less sure than the known error says. In our repeats of gradients over 0.3 × 10²¹ V/m² that passed our other checks, our DFT code's and VASP's sizes differed by over a quarter at 17 of 48 sites of Ni and 12 of 44 of Ir, against 4% of all others.", "The gradients are those of the magnetic state, whose order, uneven filling of the orbitals or slight distortion can give a site a gradient or an asymmetry that the structure's symmetry forbids. Where it makes a site's atoms differ, the largest is given. An NQR line leaves out the hyperfine field of that order, which would split it.", "The remaining notes are on the crystal's structure and ground state.", "r²SCAN puts the magnetic metals Cr, Fe and Co too low in energy beside many of their compounds, so one that has been made can seem unstable, most of all where that element is among its competing phases.", "A non-collinear magnetic order, of which none was calculated, may be lower.", "r²SCAN can give a metal moments that are too large, or that the real one lacks, and can choose the wrong order."], "caution": "Some of these results are doubtful; see the notes after them.", "structure": {"cell": {"a": 4.41, "c": 21.684}, "sites": [["Sc", "6c", 0, 0, 0.1247], ["Sc", "6c", 0, 0, 0.3763], ["Co", "3a", 0, 0, 0], ["Ni", "6c", 0, 0, 0.254]], "relaxed_in": "r²SCAN", "starting_structure": "a calculated one from the Alexandria database"}, "values": {"sites": {"Sc1": {"Vzz_1e21_V_per_m2": -2.92, "asymmetry": 0.01, "Vzz_axis": "along c (along its bonds to Co and Ni)", "isotope": "45Sc", "quadrupole_coupling_size_MHz": 15.5, "highest_NQR_line_MHz": 3.33}, "Sc2": {"Vzz_1e21_V_per_m2": 2.72, "asymmetry": 0.03, "Vzz_axis": "along c (towards a neighbouring Ni)", "isotope": "45Sc", "quadrupole_coupling_size_MHz": 14.5, "highest_NQR_line_MHz": 3.1}, "Co": {"Vzz_1e21_V_per_m2": 0.68, "asymmetry": 0.47, "isotope": "59Co", "quadrupole_coupling_size_MHz": 6.91, "highest_NQR_line_MHz": 1.45}, "Ni": {"Vzz_1e21_V_per_m2": -0.84, "asymmetry": 0.22, "isotope": "61Ni", "quadrupole_coupling_size_MHz": 3.28, "highest_NQR_line_MHz": 1.65}}}, "ground_state": {"method": "r²SCAN", "program": "our DFT code", "energy_above_hull_meV_per_atom": 55, "magnetic_order": "antiferromagnetic"}, "notes_on_the_results": {"notes": ["At Co and Ni, a coarser mesh of k-points may change the gradient by up to a quarter, or by 0.04 × 10²¹ V/m² where it is small."]}, "run_times": {"this_property": ["Our DFT code, r²SCAN single point with electric field gradients, 6 runs (14 atoms, spin-polarised): from 84 s (384 k-points) to 3.3 min (768 k-points) on 16 vCPUs (AMD EPYC), summing to 14 min."]}}